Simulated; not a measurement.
{"formula": "ZnAsF5", "space_group": "C2/c", "property": "point defect", "of": {"defect": "Sn on As's site"}, "method": {"name": "r²SCAN supercell at one k-point, searched from several starting structures in PBEsol, corrected for its size, and set against HSE06's band edges", "program": "VASP 6.6.1, with our DFT code for the band edges and the permittivity, and pydefect 0.10.1 for the correction"}, "notes": ["Charges from +1 to −1 were calculated, in a supercell of 70 atoms whose images lie 9.5 Å apart. There, at one mean-value k-point, away from Γ, VASP relaxed nine defect structures with PBEsol, and then, with r²SCAN, the best at each charge that the defect held. A relaxation stops, often at its first step in the second functional, once it is predicted to gain under 4 meV more in the first or 8 meV in the second, and that gain is counted. One that runs out of steps may have up to 50 meV left. The size correction (after Kumagai and Oba) uses a static permittivity of 8 to 22 by axis.", "Only the nearest neighbours are listed, so longer bonds may be left out.", "The remaining notes are on the crystal's structure and ground state.", "The gap of a halide in r²SCAN is typically 25 to 35% too narrow, by our tests."], "caution": "Some of these results are doubtful; see the notes after them.", "values": {"stable_charges": null, "transition_levels": null, "formation_energy_with_fermi_level_at_valence_band_top_eV": null, "formation_energy_with_fermi_level_in_mid_gap_eV": null}, "structure": {"cell": {"a": 7.144, "b": 7.391, "c": 7.218, "beta": 102.6}, "sites": [["Zn", "4a", 0, 0, 0], ["As", "4e", 0, 0.441, 0.25], ["F", "4e", 0, 0.9152, 0.25], ["F", "8f", 0.1027, 0.2704, 0.1307], ["F", "8f", 0.2216, 0.4242, 0.4632]], "relaxed_in": "r²SCAN", "starting_structure": "a calculated one from the Alexandria database"}, "ground_state": {"method": "r²SCAN", "program": "our DFT code", "energy_above_hull_meV_per_atom": 96, "magnetic_order": "none"}, "notes_on_the_results": {"notes": ["The band edges are HSE06's, by our DFT code, 6.5 eV apart. Aligned by the mean electrostatic potential, HSE06's valence-band top lies 0.81 eV below r²SCAN's, and its conduction-band bottom 0.47 eV above r²SCAN's, whose gap is 5.25 eV with the supercell's settings. Unless it is said below, a deep level stays put while those edges move, so its depth changes by that edge's shift.", "The defect's levels aren't settled, since at a charge of +1 a run didn't finish or didn't settle.", "The study goes on without counting those runs of the defect, so none of the numbers below is settled. As the Fermi level rises through the gap, the defect's charge goes from +1 to −1. (+1/−1) lies 3.07 eV above the valence-band top and 3.46 eV below the conduction-band bottom. It takes more than one electron at once (negative U), and there the charge 0 lies 0.24 eV higher. A missing state could only deepen the acceptor level.", "At a charge of −1, it has 4 F at 2.11 to 2.33 Å, where As had 4 F at 1.77 to 1.96 Å. At a charge of +1, it has 5 F at 1.94 to 1.99 Å, where As had 4 F at 1.77 to 1.96 Å, and lies 0.6 Å off the site, and 2 F atoms have moved 0.9 Å off their sites.", "Formation energy, not settled: 0.71 eV with the Fermi level in mid-gap (−2.16 eV at the valence-band top and −2.56 eV at the conduction-band bottom), under the conditions of growth that favour the defect most, with chemical potentials, counted from the elements at 0 K, of −1.63 eV for Sn and 0.00 eV for As, in equilibrium with elemental As, solid AsF₃ from the Materials Project, solid ZnF₂ from the Materials Project and solid ZnSnF₆ from the Materials Project. Where the energy is below zero, the defect would form until it had moved the Fermi level. These energies put the crystal 96 meV per atom above its competing phases of other formulas, so it is taken as level with them, which narrows the chemical potentials' range or fixes them.", "At a charge of 0 the defect can capture an electron from the conduction-band bottom, which frees 3.70 eV. Its luminescence isn't settled, since its levels aren't, so these numbers are only for information. The atoms then move, by 6.6 amu^½ Å in mass-weighted distance, and give 2.00 eV to phonons, so the emission peaks at 1.70 eV. Of that relaxation, 0.62 eV is the correction for the cell's size, mostly for the ions' polarisation beyond it. The motion and its forces are only those within the cell. By the forces that set off that motion, the phonons' mean energy is 46 meV, and so the Huang–Rhys factor is 43. That makes the band 0.72 eV wide at half its height in the cold, and 0.85 eV at 300 K. The two states' parabolas cross 0.36 eV up, which is the classical barrier to capture without light. Any error in HSE06's gap passes into these energies. This capture is at the level (0/−1), 2.83 eV above the valence-band top and 3.70 eV below the conduction-band bottom. That isn't among the levels above, since the state at a charge of 0 misses being stable by 0.24 eV where it comes nearest. In that state, with one unpaired electron and 53% of the atoms' spin on one Sn, it has 5 F at 1.99 to 2.34 Å, where As had 4 F at 1.77 to 1.96 Å.", "At a charge of +1 at least one starting structure didn't settle, or rearranged the whole cell, and is left out.", "The remaining notes are on the crystal's structure and ground state.", "The crystal's relaxation moved far from the starting structure."], "on_the_method": {"known_error": "Twenty donors' levels were 0.15 eV from measured ones on average, but the seven deeper than 0.1 eV were 0.4 off and the worst 1.4; formation energies were 0.5 eV off for Schottky and Frenkel pairs, nearly all in halides, and a like calculation of neutral oxygen vacancies was 0.8 eV off."}}, "run_times": {"this_property": ["Our DFT code, r²SCAN single point (14 atoms, 50 k-points): 13 s on 4 vCPUs (Intel Xeon).", "Our DFT code, r²SCAN single point (14 atoms, 240 k-points): 5 s on 16 vCPUs (AMD EPYC).", "Our DFT code, HSE06 single point with band energies (14 atoms, 45 k-points, bands at 6 k-points): 44 s on 16 vCPUs (AMD EPYC).", "Our DFT code, r²SCAN single point with band energies (14 atoms, 96 k-points, bands at 4 k-points): 29 s on 4 vCPUs (Intel Xeon).", "Our DFT code, r²SCAN DFPT Γ-point phonons, permittivity and Born charges with their ground state (14 atoms, 50 k-points, further k-points of its own for the field's response): 20 s on 16 vCPUs (AMD EPYC).", "pydefect, finite-size charge corrections, 9 runs: 2 to 3 s each on 4 vCPUs (AMD EPYC), summing to 19 s.", "Its runs, timed or not, include those on the perfect crystal, and any on an element, but not those behind its hull of competing phases."]}}